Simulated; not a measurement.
{"formula": "Sr3CaBi2O9", "space_group": "P-1", "property": "band gap under pressure", "method": {"name": "r²SCAN, from cells of slightly less and more volume with the shape and atoms relaxed, at 0 K", "program": "dft", "known_error": "In our tests of r²SCAN on nine mostly stiff crystals without moments, the gap's dE/d ln V was on average 1.0 eV from the measured one and its dE/dP 7 meV per GPa, though a soft crystal's error per GPa can be many times that."}, "notes": ["The slopes leave out spin–orbit coupling, which can change them.", "The remaining notes are on the crystal's structure and ground state.", "The gap in r²SCAN is typically 20 to 30% too narrow, by our tests."], "structure": {"cell": {"a": 5.972, "b": 8.351, "c": 10.296, "alpha": 113.63, "beta": 106.68, "gamma": 90.54}, "sites": [["Sr", "2i", 0.1364, 0.4184, 0.3339], ["Sr", "2i", 0.1888, 0.9183, 0.3492], ["Sr", "2i", 0.4712, 0.2716, 0.0147], ["Ca", "2i", 0.3392, 0.3289, 0.6668], ["Bi", "1a", 0, 0, 0], ["Bi", "1c", 0, 0.5, 0], ["Bi", "2i", 0.3388, 0.8408, 0.6713], ["O", "2i", 0.0092, 0.815, 0.5199], ["O", "2i", 0.0084, 0.7924, 0.0692], ["O", "2i", 0.2078, 0.4716, 0.8659], ["O", "2i", 0.1984, 0.8675, 0.8569], ["O", "2i", 0.2847, 0.5755, 0.6197], ["O", "2i", 0.2879, 0.5397, 0.1805], ["O", "2i", 0.308, 0.1535, 0.1761], ["O", "2i", 0.4022, 0.1072, 0.7453], ["O", "2i", 0.498, 0.8077, 0.512]], "relaxed_in": "r²SCAN", "starting_structure": "a guess, made by putting other elements into another crystal's structure, and relaxing or resizing it with learned potentials"}, "values": {"gap_slope_with_pressure_meV_per_GPa": 38.4, "gap_slope_with_log_volume_eV": -4.25, "least_direct_gap_slope_with_log_volume_eV": -4.37, "hydrostatic_bulk_modulus_GPa": 111}, "ground_state": {"method": "r²SCAN", "program": "dft", "energy_above_hull_meV_per_atom": 0, "band_gap_eV": 1.43, "band_gap_with_spin_orbit_eV": 1.46, "magnetic_order": "none"}, "notes_on_the_results": {"notes": ["With 2% less and more volume (steps of 0.02 in ln V), and the shape and atoms relaxed, the pressure changes by +2.32 and −2.11 GPa, which is a bulk modulus of 111 GPa. Each 1% of volume changes a by 0.36%, b by 0.38% and c by 0.25%, and the angles too.", "The r²SCAN gap changes by +87 meV when squeezed and by −83 meV when stretched, so dE/d ln V is −4.25 eV and dE/dP is 38.4 meV per GPa.", "The least direct gap changes by +91 meV when squeezed and by −84 meV when stretched, so its dE/d ln V is −4.37 eV and its dE/dP is 39.4 meV per GPa."]}, "run_times": {"this_property": ["r²SCAN relaxation in a fixed cell, 9 runs (30 atoms, 112 k-points): from 49 s (3 steps) to 1.8 min (6 steps) on 16 vCPUs (AMD EPYC), summing to 11 min.", "r²SCAN single point with band energies, 3 runs (30 atoms, 36 k-points): from 20 s (bands at 52 k-points) to 31 s (bands at 79 k-points) on 16 vCPUs, summing to 75 s.", "Together these used 3.2 vCPU-hours."]}}